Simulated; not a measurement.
{"material": "amorphous SiO₂/largely crystalline HfO₂ with an oxide layer of 50% Gd and 50% Sm, at 3.6×10¹⁴ cations/cm²", "family": "thinner and thicker dipole layers between amorphous silica and largely crystalline hafnia", "design": {"dopant": "Sm", "codopant": "Gd", "share": 50, "cations": 4}, "added_cations_1e14_per_cm2": {"Gd": 1.81, "Sm": 1.81}, "method": "Learned potentials made this structure. NEP89 quenched the two films, and PET-MAD relaxed them, and then, with every mass set to 25 u, melted the middle of the stack at 5000 K, held it at 3200 K for 4.5 ps, cooled it to 1400 K in 9 ps and then to 100 K, and relaxed it. r²SCAN in VASP at 420 eV (PAW, Γ point, dipole correction) then relaxed it for up to 12 steps, towards 0.12 eV/Å. Atoms tagged 0 stayed where the potentials put them, and those tagged 2 moved as one body. A threshold shift is the vacuum step of a blank, which is the same stack with a layer of HfO₂, less this stack's. The learned potential is poor for open 4f shells, so it melted Y in place of Gd, and only the DFT relaxation tells the two apart. There Gd is trivalent, with its 4f electrons held in the core, so their levels are left out of the gap. The learned potential is poor for open 4f shells, so it melted Y in place of Sm, and only the DFT relaxation tells the two apart. There Sm is trivalent, with its 4f electrons held in the core, so their levels are left out of the gap. Our DFT code has no PAW file of Eu, Gd or Yb with 4f in the core, so VASP calculated these cells. The undoped ones are our DFT code's. The blank's layer has as many cations as this one. What HSE06 adds to the blank is taken from a blank with eight. No cell was tested for whether bonds still join the silica to the hafnia.", "check_against_measurements": "At this dose the method failed its check. With La, Al and Y, mean shifts from the blank were 0.165 V off, where predicting no shift gives 0.166, though the three came out in the measured order. From the stack with no layer, which wasn't the check's zero, they were 0.05 V off. The measured values were interpolated or scaled from other doses, and the other elements and quantities are unchecked at this one. Measured with Gd alone, in other stacks: about −0.35 V from a cap of unknown dose, though +0.11 V without the gate's silicon overlayer (Caraveo-Frescas et al., Applied Physics Letters, 2012). No measured shift was compared for Sm.", "limits": "There is no silicon channel, gate metal or fixed charge, and the layer was put at the interface by hand. The potentials have no explicit long-range electrostatics. PET-MAD's energies favour large dipoles more than r²SCAN's do, so it probably exaggerates differences between layers. The slab's free faces can set its gap. The melt's height is fixed by an assumed volume for each oxide, which the added thickness mostly repeats.", "note": "This is one small glass. Its step scatters from glass to glass by 0.6 to 1.2 V, depending on the layer, so only the mean of many is a prediction. A state's shares are of its weight inside VASP's PAW spheres, and another division would give other shares.", "caution": "Some of these results are doubtful; see the notes after them.", "zero_of_the_shifts": "The blank only adds HfO₂ to HfO₂, which should shift nothing, yet its vacuum step lies 0.21 ± 0.05 V from that of the stack with no layer, for an unknown cause. So the zero of these shifts is unsure by about that much, and those from the blank were mostly more negative than the measured ones.", "threshold_shift_of_all_cells_V": {"mean": -0.301, "standard_error": 0.076, "cells": 128, "mean_from_the_stack_with_no_layer": -0.088}, "r2SCAN": {"vacuum_step_hafnia_less_silica_eV": -0.828, "slab_gap_eV": 4.195, "highest_filled_state_shares": {"O": 0.93, "Si": 0.0, "Hf": 0.07, "Sm": 0.0, "Gd": 0.0}, "lowest_empty_state_shares": {"O": 0.15, "Si": 0.0, "Hf": 0.84, "Sm": 0.0, "Gd": 0.0}, "threshold_shift_V": -0.361, "largest_force_left_eV_per_angstrom": 0.661, "dopants": {"Gd": {"effective_coordination_number": 4.6, "oxygen_bond_angstrom": 2.237, "share_of_its_oxygens_on_Si": 0.75, "share_of_its_oxygens_on_Hf": 0.38}, "Sm": {"effective_coordination_number": 5.63, "oxygen_bond_angstrom": 2.334, "share_of_its_oxygens_on_Si": 0.62, "share_of_its_oxygens_on_Hf": 0.46}}, "Si_O_Si_bridges": 39, "oxygens_on_one_Si": 18, "O_O_bonds": 0}, "structure_from_the_learned_potentials": {"cell_angstrom": [10.5, 10.5, 28.0], "elements": "O O Si O O O O O O O Si O O O Si Si O O Si Si O O Si Si O O Si O Si Si O Si Si Si Si Si O Si Si O Si O Si O O O O O Si O O O O O O Si O O O O O O O Si O O Si O O O O O O Hf Hf Hf O O O Hf O O O O O Hf O O O Hf Hf Hf O O O Hf O O O O O Hf O O O O O O O Hf O O O O Hf O Hf O O Hf Hf O O O Hf O O O O O Hf O Hf Hf Hf Hf O Hf O O O Hf O Hf Sm Sm O O Gd O O O O Gd", "tags": "1010001011010010111101101000001110001111111110101111000010000010000101112211222121112211111212222121121221212212111112122111222222211112111222211111111111", "positions_angstrom": [[8.794, 9.202, 10.02], [10.096, 2.97, 6.149], [1.23, 9.616, 11.266], [10.276, 7.886, 8.272], [8.275, 9.634, 7.629], [0.673, 5.413, 7.39], [7.578, 3.874, 10.48], [6.567, 9.819, 5.484], [1.192, 6.288, 9.863], [0.776, 0.441, 11.988], [7.968, 6.648, 6.498], [6.253, 5.725, 17.687], [10.433, 0.871, 7.693], [6.603, 4.826, 8.49], [5.637, 8.187, 10.353], [10.237, 1.318, 6.139], [5.65, 5.891, 15.24], [8.67, 8.896, 13.192], [7.719, 10.428, 10.285], [2.319, 5.409, 10.737], [8.426, 7.992, 5.642], [7.446, 0.276, 11.884], [6.312, 4.798, 16.282], [3.906, 7.888, 8.048], [3.294, 6.481, 11.455], [9.047, 0.356, 5.514], [1.273, 0.52, 8.524], [5.052, 3.951, 6.668], [8.095, 9.594, 6.016], [8.754, 8.41, 8.58], [7.75, 4.425, 15.619], [3.623, 7.902, 12.206], [3.142, 2.703, 9.781], [2.573, 0.771, 5.984], [4.541, 2.48, 7.119], [5.128, 10.182, 6.149], [2.71, 9.107, 11.657], [3.446, 1.149, 15.783], [10.234, 8.501, 13.435], [8.776, 6.045, 10.157], [7.323, 5.45, 9.821], [5.182, 8.304, 11.893], [7.519, 9.992, 13.332], [2.964, 4.353, 9.716], [1.412, 4.687, 11.876], [2.347, 10.496, 7.42], [0.531, 9.486, 14.342], [4.578, 6.407, 7.899], [8.826, 2.922, 9.862], [9.798, 2.819, 11.162], [6.334, 6.714, 10.266], [8.144, 1.386, 9.654], [7.896, 7.128, 8.067], [5.435, 1.147, 6.831], [3.135, 2.264, 6.323], [9.962, 4.317, 7.111], [6.389, 9.565, 9.862], [4.354, 2.448, 8.725], [2.32, 7.533, 7.809], [6.473, 6.124, 6.141], [8.878, 5.3, 6.388], [1.109, 0.936, 5.304], [4.238, 8.318, 9.541], [0.96, 6.769, 8.284], [9.624, 3.639, 8.558], [4.681, 8.892, 7.034], [5.628, 5.337, 7.291], [1.81, 1.922, 9.17], [3.78, 10.468, 5.225], [0.315, 8.31, 11.877], [3.271, 2.291, 11.308], [1.128, 9.861, 9.65], [5.733, 5.888, 20.765], [6.987, 2.386, 22.346], [6.64, 0.202, 15.942], [5.082, 2.37, 18.404], [8.456, 5.89, 20.951], [5.733, 2.386, 20.764], [5.695, 0.637, 22.721], [2.251, 8.912, 17.554], [5.694, 7.642, 22.72], [1.942, 6.811, 18.395], [1.399, 3.828, 18.432], [7.42, 8.335, 18.671], [0.441, 4.138, 22.712], [9.572, 7.638, 21.239], [8.546, 10.089, 16.586], [9.018, 6.36, 17.043], [0.459, 4.883, 16.186], [1.952, 3.51, 16.414], [4.933, 7.737, 15.204], [6.99, 9.384, 22.346], [5.687, 9.078, 16.652], [3.208, 2.389, 20.96], [5.736, 9.383, 20.762], [9.57, 4.138, 21.238], [0.441, 0.637, 22.713], [4.352, 4.153, 19.121], [8.457, 9.387, 20.952], [0.59, 1.896, 16.895], [3.373, 2.05, 17.233], [4.32, 7.641, 21.25], [7.925, 0.796, 14.294], [8.137, 7.636, 22.769], [2.882, 4.138, 22.772], [3.626, 7.512, 16.632], [5.694, 4.14, 22.721], [4.425, 7.855, 19.053], [8.135, 4.138, 22.764], [1.732, 9.387, 22.346], [9.689, 7.402, 19.158], [0.44, 7.638, 22.713], [6.486, 0.828, 17.846], [9.014, 4.783, 13.292], [3.794, 5.985, 18.173], [4.489, 0.544, 19.196], [1.022, 1.653, 18.792], [0.484, 5.882, 20.756], [2.844, 10.181, 16.082], [1.734, 5.886, 22.345], [6.989, 5.888, 22.346], [9.19, 4.62, 19.056], [3.321, 4.863, 16.629], [6.333, 9.325, 14.208], [9.571, 0.639, 21.24], [3.205, 9.39, 20.96], [2.881, 0.639, 22.775], [3.206, 5.89, 20.959], [0.48, 2.386, 20.758], [8.137, 0.637, 22.767], [4.322, 0.639, 21.251], [2.004, 10.496, 18.714], [7.89, 6.268, 18.736], [9.294, 9.311, 18.279], [5.684, 9.438, 18.682], [4.322, 4.14, 21.249], [10.152, 6.965, 13.956], [9.368, 5.506, 15.186], [0.365, 8.933, 17.137], [0.482, 9.383, 20.758], [8.454, 2.387, 20.952], [1.734, 2.388, 22.344], [2.88, 7.638, 22.773], [0.304, 5.6, 18.305], [10.201, 0.592, 15.397], [10.09, 5.954, 11.786], [2.502, 2.149, 14.853], [10.257, 2.314, 14.019], [8.52, 2.729, 12.984], [5.781, 3.365, 16.804], [4.969, 1.093, 15.299], [3.573, 7.753, 13.796], [9.767, 0.619, 19.089], [1.437, 2.382, 12.494]]}, "structure_after_r2SCAN": {"cell_angstrom": [10.5, 10.5, 28.0], "elements": "O O Si O O O O O O O Si O O O Si Si O O Si Si O O Si Si O O Si O Si Si O Si Si Si Si Si O Si Si O Si O Si O O O O O Si O O O O O O Si O O O O O O O Si O O Si O O O O O O Hf Hf Hf O O O Hf O O O O O Hf O O O Hf Hf Hf O O O Hf O O O O O Hf O O O O O O O Hf O O O O Hf O Hf O O Hf Hf O O O Hf O O O O O Hf O Hf Hf Hf Hf O Hf O O O Hf O Hf Sm Sm O O Gd O O O O Gd", "tags": "1010001011010010111101101000001110001111111110101111000010000010000101112211222121112211111212222121121221212212111112122111222222211112111222211111111111", "positions_angstrom": [[8.762, 9.191, 10.026], [10.096, 2.97, 6.149], [1.215, 9.74, 11.287], [10.276, 7.886, 8.272], [8.275, 9.634, 7.629], [0.673, 5.413, 7.39], [7.595, 3.916, 10.499], [6.567, 9.819, 5.484], [1.202, 6.361, 9.875], [0.923, 0.57, 12.06], [7.968, 6.648, 6.498], [5.885, 6.354, 17.754], [10.433, 0.871, 7.693], [6.603, 4.826, 8.49], [5.632, 8.215, 10.355], [10.237, 1.318, 6.139], [5.377, 6.481, 15.297], [8.911, 9.924, 13.743], [7.702, 10.443, 10.285], [2.303, 5.465, 10.756], [8.426, 7.992, 5.642], [7.398, 0.263, 11.861], [5.975, 5.396, 16.369], [3.906, 7.888, 8.048], [3.321, 6.494, 11.491], [9.047, 0.356, 5.514], [1.273, 0.52, 8.524], [5.052, 3.951, 6.668], [8.095, 9.594, 6.016], [8.754, 8.41, 8.58], [7.418, 5.008, 15.749], [3.604, 7.955, 12.186], [3.132, 2.722, 9.786], [2.573, 0.771, 5.984], [4.541, 2.48, 7.119], [5.128, 10.182, 6.149], [2.645, 9.058, 11.528], [3.1, 1.769, 15.907], [10.211, 8.912, 13.575], [8.773, 6.086, 10.149], [7.319, 5.478, 9.813], [5.164, 8.358, 11.89], [7.375, 10.436, 13.462], [2.908, 4.375, 9.74], [1.366, 4.845, 11.932], [2.347, 10.496, 7.42], [0.824, 9.498, 14.518], [4.578, 6.407, 7.899], [8.847, 2.944, 9.87], [9.812, 2.89, 11.16], [6.327, 6.729, 10.287], [8.165, 1.401, 9.667], [7.896, 7.128, 8.067], [5.435, 1.147, 6.831], [3.135, 2.264, 6.323], [9.962, 4.317, 7.111], [6.377, 9.582, 9.828], [4.354, 2.448, 8.725], [2.32, 7.533, 7.809], [6.473, 6.124, 6.141], [8.878, 5.3, 6.388], [1.109, 0.936, 5.304], [4.24, 8.318, 9.536], [0.96, 6.769, 8.284], [9.624, 3.639, 8.558], [4.681, 8.892, 7.034], [5.628, 5.337, 7.291], [1.825, 1.923, 9.151], [3.78, 10.468, 5.225], [0.151, 8.605, 11.987], [3.251, 2.353, 11.32], [1.035, 9.916, 9.675], [5.284, 6.592, 20.786], [6.539, 3.09, 22.367], [6.351, 0.79, 15.988], [4.734, 3.041, 18.481], [8.007, 6.594, 20.972], [5.285, 3.09, 20.785], [5.247, 1.341, 22.742], [1.971, 9.546, 17.769], [5.245, 8.346, 22.741], [1.581, 7.443, 18.423], [1.02, 4.486, 18.474], [7.021, 8.978, 18.727], [-0.008, 4.842, 22.734], [9.123, 8.342, 21.26], [8.266, 10.684, 16.596], [8.691, 6.956, 17.106], [0.138, 5.508, 16.238], [1.602, 4.141, 16.489], [4.674, 8.298, 15.266], [6.541, 10.088, 22.367], [5.356, 9.71, 16.706], [2.759, 3.093, 20.981], [5.287, 10.087, 20.784], [9.122, 4.842, 21.259], [-0.007, 1.341, 22.734], [3.966, 4.824, 19.156], [8.009, 10.091, 20.973], [0.272, 2.536, 16.919], [3.057, 2.73, 17.295], [3.871, 8.345, 21.272], [7.281, 1.418, 14.191], [7.688, 8.34, 22.79], [2.434, 4.842, 22.794], [3.309, 8.166, 16.664], [5.246, 4.844, 22.742], [3.913, 8.637, 19.059], [7.686, 4.842, 22.786], [1.284, 10.091, 22.367], [9.288, 8.079, 19.196], [-0.008, 8.342, 22.734], [6.154, 1.453, 17.879], [9.007, 5.008, 13.474], [3.439, 6.646, 18.175], [4.124, 1.231, 19.221], [0.581, 2.339, 18.83], [0.035, 6.586, 20.778], [2.345, 10.872, 16.243], [1.285, 6.59, 22.366], [6.54, 6.592, 22.367], [8.823, 5.294, 19.123], [2.966, 5.516, 16.674], [6.263, 9.598, 14.293], [9.122, 1.343, 21.261], [2.757, 10.094, 20.981], [2.433, 1.342, 22.796], [2.757, 6.594, 20.98], [0.032, 3.09, 20.779], [7.688, 1.34, 22.789], [3.873, 1.343, 21.272], [1.619, 11.221, 18.809], [7.529, 6.944, 18.768], [8.901, 9.985, 18.345], [5.315, 10.134, 18.713], [3.873, 4.844, 21.27], [9.62, 7.435, 13.955], [9.023, 6.017, 15.265], [0.064, 9.574, 17.344], [0.034, 10.087, 20.779], [8.005, 3.091, 20.973], [1.286, 3.091, 22.366], [2.431, 8.342, 22.794], [-0.074, 6.266, 18.355], [10.33, 0.759, 15.477], [10.052, 6.232, 11.873], [2.197, 2.748, 14.926], [10.074, 2.328, 13.916], [8.385, 3.013, 12.936], [5.408, 3.973, 16.858], [4.594, 1.548, 15.399], [3.461, 7.986, 13.77], [9.334, 1.305, 19.123], [1.385, 2.586, 12.568]]}, "notes_on_the_results": {"known_limit": "Where our DFT code holds a lanthanide's 4f shell in the core, it uses pslibrary's PAW files with an added f projector. That projector was set by agreement with VASP, so a repeat in VASP isn't wholly independent. "}, "run_times": ["melt and quench of 2 cells with the learned potential PET-MAD, 64 runs (154 atoms): 2,703 to 4,880 s each on 4 vCPUs (AMD EPYC).", "r²SCAN relaxation in VASP, 128 runs (154 atoms): 825 to 3,685 s each on 16 vCPUs (AMD EPYC, Intel Xeon).", "HSE06 single point in VASP, 4 runs (154 atoms): 1,452 to 1,565 s each on 16 vCPUs (AMD EPYC)."]}